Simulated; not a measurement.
{"formula": "MgP2O6", "space_group": "C2/c", "property": "infrared spectrum", "method": {"name": "r²SCAN, from the harmonic vibrations at Γ and the Born charges", "program": "dft", "known_error": "In our tests of r²SCAN on 200 measured infrared and Raman lines of 41 crystals, half of the frequencies were within 1.6% and nine in ten within 7%, soft ones worst, but no intensity was compared with a measurement."}, "notes": ["By symmetry, the optical modes are 25Ag + 26Bg, seen in Raman spectra alone; and 27Au + 27Bu, seen in infrared spectra alone.", "Only a few kinds of bond are examined in naming a mode's motion, so it may also stretch others.", "The lines are at their harmonic, transverse frequencies. Stability away from Γ wasn't calculated. Intensities are areas, averaged over directions and for a mole of the formula as it's written. A relative one has the largest as 100, and is null where symmetry forbids the line. Brackets give the direction of the field that is absorbed. Only the main shares of the kinetic energy are given.", "The remaining notes are on the crystal's structure and ground state.", "The gap in r²SCAN is typically 20 to 30% too narrow, by our tests."], "structure": {"cell": {"a": 11.749, "b": 8.261, "c": 9.982, "beta": 119.04}, "sites": [["Mg", "4c", 0.25, 0.25, 0], ["Mg", "4e", 0, 0.5526, 0.25], ["P", "8f", 0.0088, 0.2383, 0.4768], ["P", "8f", 0.1972, 0.0096, 0.6967], ["O", "8f", 0.0289, 0.3809, 0.4033], ["O", "8f", 0.0493, 0.2588, 0.9185], ["O", "8f", 0.0759, 0.1072, 0.1517], ["O", "8f", 0.1444, 0.146, 0.5665], ["O", "8f", 0.2016, 0.4191, 0.8246], ["O", "8f", 0.2333, 0.0795, 0.8474]], "relaxed_in": "r²SCAN", "starting_structure": "a calculated one from the Materials Project"}, "values": {"infrared_active_lines": 54, "strongest_line_cm-1": 1009, "its_intensity_km_per_mol": 1194, "total_intensity_km_per_mol": 6152, "highest_polar_longitudinal_frequency_cm-1": 1380, "lines": [{"frequency_cm-1": 83, "symmetry": "Ag", "relative_intensity": null, "raman_active": true, "kinetic_energy": "O 90%", "motion": "bends P₄O₁₂ groups"}, {"frequency_cm-1": 95, "symmetry": "Bg", "relative_intensity": null, "raman_active": true, "kinetic_energy": "O 92%", "motion": "bends P₄O₁₂ groups"}, {"frequency_cm-1": 100, "symmetry": "Bu (⊥ b)", "relative_intensity": 0, "raman_active": false, "kinetic_energy": "O 70%, P 29%", "motion": "shifts P₄O₁₂ groups"}, {"frequency_cm-1": 101, "symmetry": "Ag", "relative_intensity": null, "raman_active": true, "kinetic_energy": "O 75%, P 25%", "motion": "turns P₄O₁₂ groups"}, {"frequency_cm-1": 110, "symmetry": "Au (∥ b)", "relative_intensity": 0, "raman_active": false, "kinetic_energy": "O 57%, P 34%", "motion": "shifts P₄O₁₂ groups"}, {"frequency_cm-1": 114, "symmetry": "Bg", "relative_intensity": null, "raman_active": true, "kinetic_energy": "O 70%, P 28%", "motion": "turns P₄O₁₂ groups"}, {"frequency_cm-1": 131, "symmetry": "Au (∥ b)", "relative_intensity": 0, "raman_active": false, "kinetic_energy": "O 64%, P 34%", "motion": "shifts P₄O₁₂ groups"}, {"frequency_cm-1": 146, "symmetry": "Bg", "relative_intensity": null, "raman_active": true, "kinetic_energy": "O 77%, P 21%", "motion": "turns P₄O₁₂ groups"}, {"frequency_cm-1": 162, "symmetry": "Bu (⊥ b)", "relative_intensity": 0, "raman_active": false, "kinetic_energy": "O 75%", "motion": "bends P₄O₁₂ groups"}, {"frequency_cm-1": 163, "symmetry": "Au (∥ b)", "relative_intensity": 0, "raman_active": false, "kinetic_energy": "O 74%", "motion": "bends P₄O₁₂ groups"}, {"frequency_cm-1": 175, "symmetry": "Ag", "relative_intensity": null, "raman_active": true, "kinetic_energy": "O 72%, P 26%", "motion": "turns P₄O₁₂ groups"}, {"frequency_cm-1": 175, "symmetry": "Bg", "relative_intensity": null, "raman_active": true, "kinetic_energy": "O 66%, P 27%"}, {"frequency_cm-1": 183, "symmetry": "Bu (⊥ b)", "relative_intensity": 0, "raman_active": false, "kinetic_energy": "O 77%", "motion": "bends P₄O₁₂ groups"}, {"frequency_cm-1": 196, "symmetry": "Ag", "relative_intensity": null, "raman_active": true, "kinetic_energy": "O 70%, P 25%"}, {"frequency_cm-1": 205, "symmetry": "Bg", "relative_intensity": null, "raman_active": true, "kinetic_energy": "O 85%", "motion": "bends P₄O₁₂ groups"}, {"frequency_cm-1": 206, "symmetry": "Bu (⊥ b)", "relative_intensity": 3, "raman_active": false, "kinetic_energy": "O 76%, Mg 18%", "motion": "bends P₄O₁₂ groups"}, {"frequency_cm-1": 211, "symmetry": "Au (∥ b)", "relative_intensity": 0, "raman_active": false, "kinetic_energy": "O 78%", "motion": "bends P₄O₁₂ groups"}, {"frequency_cm-1": 213, "symmetry": "Bg", "relative_intensity": null, "raman_active": true, "kinetic_energy": "O 61%, P 22%, Mg 17%", "motion": "bends P₄O₁₂ groups"}, {"frequency_cm-1": 218, "symmetry": "Ag", "relative_intensity": null, "raman_active": true, "kinetic_energy": "O 69%, P 31%"}, {"frequency_cm-1": 221, "symmetry": "Au (∥ b)", "relative_intensity": 0, "raman_active": false, "kinetic_energy": "O 81%, P 16%", "motion": "bends P₄O₁₂ groups"}, {"frequency_cm-1": 239, "symmetry": "Bu (⊥ b)", "relative_intensity": 0, "raman_active": false, "kinetic_energy": "Mg 60%, O 33%"}, {"frequency_cm-1": 239, "symmetry": "Ag", "relative_intensity": null, "raman_active": true, "kinetic_energy": "O 68%, Mg 18%", "motion": "bends P₄O₁₂ groups"}, {"frequency_cm-1": 244, "symmetry": "Au (∥ b)", "relative_intensity": 1, "raman_active": false, "kinetic_energy": "Mg 56%, O 42%"}, {"frequency_cm-1": 248, "symmetry": "Ag", "relative_intensity": null, "raman_active": true, "kinetic_energy": "O 77%", "motion": "bends P₄O₁₂ groups"}, {"frequency_cm-1": 248, "symmetry": "Bg", "relative_intensity": null, "raman_active": true, "kinetic_energy": "O 56%, Mg 31%"}, {"frequency_cm-1": 258, "symmetry": "Bu (⊥ b)", "relative_intensity": 2, "raman_active": false, "kinetic_energy": "O 75%, Mg 22%", "motion": "bends P₄O₁₂ groups"}, {"frequency_cm-1": 266, "symmetry": "Au (∥ b)", "relative_intensity": 0, "raman_active": false, "kinetic_energy": "O 91%", "motion": "bends P₄O₁₂ groups"}, {"frequency_cm-1": 293, "symmetry": "Bu (⊥ b)", "relative_intensity": 14, "raman_active": false, "kinetic_energy": "O 55%, Mg 38%"}, {"frequency_cm-1": 296, "symmetry": "Bg", "relative_intensity": null, "raman_active": true, "kinetic_energy": "O 53%, Mg 39%"}, {"frequency_cm-1": 299, "symmetry": "Bu (⊥ b)", "relative_intensity": 2, "raman_active": false, "kinetic_energy": "Mg 70%, O 26%"}, {"frequency_cm-1": 302, "symmetry": "Ag", "relative_intensity": null, "raman_active": true, "kinetic_energy": "O 55%, Mg 34%", "motion": "bends P₄O₁₂ groups"}, {"frequency_cm-1": 305, "symmetry": "Bg", "relative_intensity": null, "raman_active": true, "kinetic_energy": "O 48%, Mg 44%", "motion": "stretches Mg–O"}, {"frequency_cm-1": 320, "symmetry": "Au (∥ b)", "relative_intensity": 3, "raman_active": false, "kinetic_energy": "Mg 64%, O 34%"}, {"frequency_cm-1": 323, "symmetry": "Bg", "relative_intensity": null, "raman_active": true, "kinetic_energy": "O 77%", "motion": "bends P₄O₁₂ groups"}, {"frequency_cm-1": 327, "symmetry": "Au (∥ b)", "relative_intensity": 2, "raman_active": false, "kinetic_energy": "O 70%, Mg 21%", "motion": "bends P₄O₁₂ groups"}, {"frequency_cm-1": 328, "symmetry": "Bu (⊥ b)", "relative_intensity": 4, "raman_active": false, "kinetic_energy": "O 64%, Mg 28%", "motion": "bends P₄O₁₂ groups"}, {"frequency_cm-1": 332, "symmetry": "Bu (⊥ b)", "relative_intensity": 19, "raman_active": false, "kinetic_energy": "Mg 73%, O 26%", "motion": "stretches Mg–O"}, {"frequency_cm-1": 332, "symmetry": "Ag", "relative_intensity": null, "raman_active": true, "kinetic_energy": "O 85%", "motion": "bends P₄O₁₂ groups"}, {"frequency_cm-1": 333, "symmetry": "Au (∥ b)", "relative_intensity": 0, "raman_active": false, "kinetic_energy": "O 50%, Mg 43%"}, {"frequency_cm-1": 341, "symmetry": "Bu (⊥ b)", "relative_intensity": 1, "raman_active": false, "kinetic_energy": "O 65%, Mg 33%", "motion": "bends P₄O₁₂ groups"}, {"frequency_cm-1": 353, "symmetry": "Au (∥ b)", "relative_intensity": 4, "raman_active": false, "kinetic_energy": "O 62%, Mg 35%", "motion": "bends P₄O₁₂ groups"}, {"frequency_cm-1": 355, "symmetry": "Ag", "relative_intensity": null, "raman_active": true, "kinetic_energy": "O 91%", "motion": "bends P₄O₁₂ groups"}, {"frequency_cm-1": 357, "symmetry": "Bg", "relative_intensity": null, "raman_active": true, "kinetic_energy": "O 69%, P 16%", "motion": "bends P₄O₁₂ groups"}, {"frequency_cm-1": 357, "symmetry": "Bu (⊥ b)", "relative_intensity": 0, "raman_active": false, "kinetic_energy": "O 81%", "motion": "bends P₄O₁₂ groups"}, {"frequency_cm-1": 365, "symmetry": "Au (∥ b)", "relative_intensity": 18, "raman_active": false, "kinetic_energy": "Mg 52%, O 45%", "motion": "stretches Mg–O"}, {"frequency_cm-1": 386, "symmetry": "Ag", "relative_intensity": null, "raman_active": true, "kinetic_energy": "O 80%, P 20%", "motion": "bends P₄O₁₂ groups"}, {"frequency_cm-1": 388, "symmetry": "Au (∥ b)", "relative_intensity": 6, "raman_active": false, "kinetic_energy": "O 72%, Mg 21%", "motion": "bends P₄O₁₂ groups"}, {"frequency_cm-1": 393, "symmetry": "Bu (⊥ b)", "relative_intensity": 5, "raman_active": false, "kinetic_energy": "O 71%, Mg 21%", "motion": "bends P₄O₁₂ groups"}, {"frequency_cm-1": 395, "symmetry": "Bg", "relative_intensity": null, "raman_active": true, "kinetic_energy": "O 76%", "motion": "bends P₄O₁₂ groups"}, {"frequency_cm-1": 412, "symmetry": "Bg", "relative_intensity": null, "raman_active": true, "kinetic_energy": "O 70%, P 23%", "motion": "bends P₄O₁₂ groups"}, {"frequency_cm-1": 414, "symmetry": "Ag", "relative_intensity": null, "raman_active": true, "kinetic_energy": "O 68%, P 19%", "motion": "bends P₄O₁₂ groups"}, {"frequency_cm-1": 415, "symmetry": "Au (∥ b)", "relative_intensity": 1, "raman_active": false, "kinetic_energy": "O 82%", "motion": "bends P₄O₁₂ groups"}, {"frequency_cm-1": 419, "symmetry": "Bu (⊥ b)", "relative_intensity": 10, "raman_active": false, "kinetic_energy": "O 60%, Mg 32%", "motion": "bends P₄O₁₂ groups"}, {"frequency_cm-1": 439, "symmetry": "Bg", "relative_intensity": null, "raman_active": true, "kinetic_energy": "O 88%", "motion": "bends P₄O₁₂ groups"}, {"frequency_cm-1": 451, "symmetry": "Ag", "relative_intensity": null, "raman_active": true, "kinetic_energy": "O 84%", "motion": "bends P₄O₁₂ groups"}, {"frequency_cm-1": 456, "symmetry": "Ag", "relative_intensity": null, "raman_active": true, "kinetic_energy": "O 66%, P 33%", "motion": "bends P₄O₁₂ groups"}, {"frequency_cm-1": 457, "symmetry": "Bg", "relative_intensity": null, "raman_active": true, "kinetic_energy": "O 60%, P 40%", "motion": "bends P₄O₁₂ groups"}, {"frequency_cm-1": 471, "symmetry": "Au (∥ b)", "relative_intensity": 2, "raman_active": false, "kinetic_energy": "O 56%, P 33%", "motion": "bends P₄O₁₂ groups"}, {"frequency_cm-1": 477, "symmetry": "Bu (⊥ b)", "relative_intensity": 0, "raman_active": false, "kinetic_energy": "O 48%, P 31%, Mg 20%", "motion": "bends P₄O₁₂ groups"}, {"frequency_cm-1": 504, "symmetry": "Ag", "relative_intensity": null, "raman_active": true, "kinetic_energy": "O 69%, P 29%", "motion": "bends P₄O₁₂ groups"}, {"frequency_cm-1": 504, "symmetry": "Bu (⊥ b)", "relative_intensity": 23, "raman_active": false, "kinetic_energy": "O 63%, P 31%", "motion": "bends P₄O₁₂ groups"}, {"frequency_cm-1": 512, "symmetry": "Au (∥ b)", "relative_intensity": 24, "raman_active": false, "kinetic_energy": "O 55%, P 32%", "motion": "bends P₄O₁₂ groups"}, {"frequency_cm-1": 520, "symmetry": "Bu (⊥ b)", "relative_intensity": 6, "raman_active": false, "kinetic_energy": "O 77%, P 19%", "motion": "bends P₄O₁₂ groups"}, {"frequency_cm-1": 539, "symmetry": "Au (∥ b)", "relative_intensity": 1, "raman_active": false, "kinetic_energy": "O 89%", "motion": "bends P₄O₁₂ groups"}, {"frequency_cm-1": 547, "symmetry": "Bg", "relative_intensity": null, "raman_active": true, "kinetic_energy": "O 71%, P 22%", "motion": "bends P₄O₁₂ groups"}, {"frequency_cm-1": 554, "symmetry": "Bu (⊥ b)", "relative_intensity": 9, "raman_active": false, "kinetic_energy": "O 72%, P 23%", "motion": "bends P₄O₁₂ groups"}, {"frequency_cm-1": 570, "symmetry": "Ag", "relative_intensity": null, "raman_active": true, "kinetic_energy": "O 79%, P 21%", "motion": "bends P₄O₁₂ groups"}, {"frequency_cm-1": 575, "symmetry": "Bg", "relative_intensity": null, "raman_active": true, "kinetic_energy": "O 81%, P 17%", "motion": "bends P₄O₁₂ groups"}, {"frequency_cm-1": 577, "symmetry": "Au (∥ b)", "relative_intensity": 0, "raman_active": false, "kinetic_energy": "O 63%, P 31%", "motion": "bends P₄O₁₂ groups"}, {"frequency_cm-1": 587, "symmetry": "Au (∥ b)", "relative_intensity": 2, "raman_active": false, "kinetic_energy": "O 67%, P 26%", "motion": "bends P₄O₁₂ groups"}, {"frequency_cm-1": 597, "symmetry": "Bg", "relative_intensity": null, "raman_active": true, "kinetic_energy": "O 83%, P 16%", "motion": "bends P₄O₁₂ groups"}, {"frequency_cm-1": 598, "symmetry": "Bu (⊥ b)", "relative_intensity": 0, "raman_active": false, "kinetic_energy": "O 67%, P 27%", "motion": "bends P₄O₁₂ groups"}, {"frequency_cm-1": 607, "symmetry": "Ag", "relative_intensity": null, "raman_active": true, "kinetic_energy": "O 80%, P 17%", "motion": "bends P₄O₁₂ groups"}, {"frequency_cm-1": 664, "symmetry": "Bg", "relative_intensity": null, "raman_active": true, "kinetic_energy": "O 50%, P 48%", "motion": "stretches P–O symmetrically"}, {"frequency_cm-1": 680, "symmetry": "Ag", "relative_intensity": null, "raman_active": true, "kinetic_energy": "O 53%, P 46%", "motion": "stretches P–O symmetrically"}, {"frequency_cm-1": 710, "symmetry": "Bu (⊥ b)", "relative_intensity": 8, "raman_active": false, "kinetic_energy": "P 62%, O 37%", "motion": "stretches P–O"}, {"frequency_cm-1": 711, "symmetry": "Au (∥ b)", "relative_intensity": 1, "raman_active": false, "kinetic_energy": "P 63%, O 36%", "motion": "stretches P–O"}, {"frequency_cm-1": 738, "symmetry": "Bu (⊥ b)", "relative_intensity": 8, "raman_active": false, "kinetic_energy": "P 52%, O 48%", "motion": "stretches P–O"}, {"frequency_cm-1": 739, "symmetry": "Au (∥ b)", "relative_intensity": 5, "raman_active": false, "kinetic_energy": "O 52%, P 47%", "motion": "stretches P–O"}, {"frequency_cm-1": 789, "symmetry": "Ag", "relative_intensity": null, "raman_active": true, "kinetic_energy": "P 71%, O 29%", "motion": "stretches P–O"}, {"frequency_cm-1": 814, "symmetry": "Bg", "relative_intensity": null, "raman_active": true, "kinetic_energy": "P 72%, O 28%", "motion": "stretches P–O"}, {"frequency_cm-1": 915, "symmetry": "Bg", "relative_intensity": null, "raman_active": true, "kinetic_energy": "O 87%", "motion": "stretches P–O antisymmetrically"}, {"frequency_cm-1": 915, "symmetry": "Ag", "relative_intensity": null, "raman_active": true, "kinetic_energy": "O 87%", "motion": "stretches P–O antisymmetrically"}, {"frequency_cm-1": 1009, "symmetry": "Bu (⊥ b)", "relative_intensity": 100, "raman_active": false, "kinetic_energy": "O 78%, P 21%", "motion": "stretches P–O"}, {"frequency_cm-1": 1024, "symmetry": "Au (∥ b)", "relative_intensity": 12, "raman_active": false, "kinetic_energy": "O 72%, P 27%", "motion": "stretches P–O"}, {"frequency_cm-1": 1025, "symmetry": "Bu (⊥ b)", "relative_intensity": 2, "raman_active": false, "kinetic_energy": "O 78%, P 22%", "motion": "stretches P–O"}, {"frequency_cm-1": 1037, "symmetry": "Au (∥ b)", "relative_intensity": 68, "raman_active": false, "kinetic_energy": "O 80%, P 19%", "motion": "stretches P–O"}, {"frequency_cm-1": 1054, "symmetry": "Ag", "relative_intensity": null, "raman_active": true, "kinetic_energy": "O 69%, P 31%", "motion": "stretches P–O"}, {"frequency_cm-1": 1061, "symmetry": "Bg", "relative_intensity": null, "raman_active": true, "kinetic_energy": "O 78%, P 22%", "motion": "stretches P–O"}, {"frequency_cm-1": 1068, "symmetry": "Ag", "relative_intensity": null, "raman_active": true, "kinetic_energy": "O 97%", "motion": "stretches P–O"}, {"frequency_cm-1": 1081, "symmetry": "Bg", "relative_intensity": null, "raman_active": true, "kinetic_energy": "O 85%", "motion": "stretches P–O"}, {"frequency_cm-1": 1097, "symmetry": "Bu (⊥ b)", "relative_intensity": 34, "raman_active": false, "kinetic_energy": "O 76%, P 23%", "motion": "stretches P–O"}, {"frequency_cm-1": 1111, "symmetry": "Au (∥ b)", "relative_intensity": 2, "raman_active": false, "kinetic_energy": "O 77%, P 22%", "motion": "stretches P–O"}, {"frequency_cm-1": 1121, "symmetry": "Bu (⊥ b)", "relative_intensity": 3, "raman_active": false, "kinetic_energy": "O 77%, P 23%", "motion": "stretches P–O"}, {"frequency_cm-1": 1121, "symmetry": "Au (∥ b)", "relative_intensity": 0, "raman_active": false, "kinetic_energy": "O 77%, P 23%", "motion": "stretches P–O"}, {"frequency_cm-1": 1144, "symmetry": "Bg", "relative_intensity": null, "raman_active": true, "kinetic_energy": "O 69%, P 31%", "motion": "stretches P–O"}, {"frequency_cm-1": 1163, "symmetry": "Ag", "relative_intensity": null, "raman_active": true, "kinetic_energy": "O 67%, P 32%", "motion": "stretches P–O"}, {"frequency_cm-1": 1286, "symmetry": "Ag", "relative_intensity": null, "raman_active": true, "kinetic_energy": "O 60%, P 40%", "motion": "stretches P–O antisymmetrically"}, {"frequency_cm-1": 1296, "symmetry": "Au (∥ b)", "relative_intensity": 6, "raman_active": false, "kinetic_energy": "O 59%, P 41%", "motion": "stretches P–O antisymmetrically"}, {"frequency_cm-1": 1297, "symmetry": "Bu (⊥ b)", "relative_intensity": 1, "raman_active": false, "kinetic_energy": "O 61%, P 39%", "motion": "stretches P–O antisymmetrically"}, {"frequency_cm-1": 1299, "symmetry": "Bg", "relative_intensity": null, "raman_active": true, "kinetic_energy": "O 60%, P 40%", "motion": "stretches P–O antisymmetrically"}, {"frequency_cm-1": 1306, "symmetry": "Bu (⊥ b)", "relative_intensity": 71, "raman_active": false, "kinetic_energy": "O 59%, P 41%", "motion": "stretches P–O antisymmetrically"}, {"frequency_cm-1": 1327, "symmetry": "Ag", "relative_intensity": null, "raman_active": true, "kinetic_energy": "O 60%, P 40%", "motion": "stretches P–O antisymmetrically"}, {"frequency_cm-1": 1342, "symmetry": "Au (∥ b)", "relative_intensity": 27, "raman_active": false, "kinetic_energy": "O 60%, P 39%", "motion": "stretches P–O antisymmetrically"}, {"frequency_cm-1": 1347, "symmetry": "Bg", "relative_intensity": null, "raman_active": true, "kinetic_energy": "O 59%, P 41%", "motion": "stretches P–O antisymmetrically"}]}, "ground_state": {"method": "r²SCAN", "program": "dft", "energy_above_hull_meV_per_atom": 0, "magnetic_order": "none"}, "notes_on_the_results": {"notes": ["The Born charges, as means over directions and each element's atoms, are 2.32 for Mg, 3.47 for P and −1.54 for O. A line's dipole needn't follow from the mean Born charges, since their principal values run from −3.10 to −0.89 for O."]}, "run_times": {"this_property": ["r²SCAN DFPT Γ-point phonons, permittivity and Born charges with their ground state (36 atoms, 30 k-points, further k-points of its own for the field's response): 94 s on 16 vCPUs (AMD EPYC)."]}}